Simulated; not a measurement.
{"formula": "FeP3O9", "space_group": "Cc", "property": "piezoelectric response", "method": {"name": "r²SCAN+U (U = 2.5 eV on Fe), from the Berry phases and stresses of strained cells, the Born charges and the vibrations at Γ, at 0 K, with those charges from Berry phases, and with the electronic permittivity in HSE06, in its magnetic order", "program": "dft", "known_error": "In our tests of r²SCAN on three crystals like wurtzite, d₃₃ was 2 to 20% from the measured one, and a soft crystal's coefficients, or those whose electrons' and atoms' parts largely cancel, can be much further off; none of those tests was on a magnet."}, "notes": ["Perturbation theory here doesn't take r²SCAN with spin, so the electronic permittivity, on which k² and g rest in part, is HSE06's. In our tests HSE06's electronic permittivity was 5% below the measured one in MnO, and 7 to 25% below PBEsol+U's in four oxides.", "The coefficients are the independent ones of one domain, in Voigt's notation, with x along a and y in the plane of a and b. e is for a held strain, and d for a free crystal. Both change sign in the inverted crystal.", "The remaining notes are on the crystal's structure and ground state.", "In our tests on oxides, the gap in r²SCAN with a U missed measured ones by 0.5 eV on average, and was about as often too wide as too narrow.", "r²SCAN+U can choose the wrong magnetic order, or give one to a crystal that really has none."], "caution": "Some of these results are doubtful; see the notes after them.", "structure": {"cell": {"a": 13.205, "b": 19.171, "c": 9.456, "beta": 126.96}, "sites": [["Fe", "4a", 0, 0.0786, 0], ["Fe", "4a", 0.0022, 0.4108, 0.0027], ["Fe", "4a", 0.4811, 0.2564, 0.9662], ["P", "4a", 0.1295, 0.1949, 0.3043], ["P", "4a", 0.131, 0.1365, 0.8134], ["P", "4a", 0.1442, 0.4728, 0.8358], ["P", "4a", 0.2245, 0.3552, 0.708], ["P", "4a", 0.2522, 0.3136, 0.256], ["P", "4a", 0.266, 0.0206, 0.7769], ["P", "4a", 0.3479, 0.1379, 0.6556], ["P", "4a", 0.352, 0.1989, 0.1529], ["P", "4a", 0.3627, 0.469, 0.6765], ["O", "4a", 0.0184, 0.2132, 0.3006], ["O", "4a", 0.0314, 0.1084, 0.8261], ["O", "4a", 0.0477, 0.4644, 0.8683], ["O", "4a", 0.0883, 0.1688, 0.6427], ["O", "4a", 0.1004, 0.1622, 0.1405], ["O", "4a", 0.1265, 0.4691, 0.2187], ["O", "4a", 0.1294, 0.3073, 0.565], ["O", "4a", 0.1329, 0.3365, 0.0843], ["O", "4a", 0.1511, 0.0141, 0.1232], ["O", "4a", 0.1523, 0.401, 0.761], ["O", "4a", 0.2168, 0.1435, 0.4647], ["O", "4a", 0.2163, 0.1912, 0.9675], ["O", "4a", 0.2209, 0.26, 0.3548], ["O", "4a", 0.232, 0.0772, 0.8652], ["O", "4a", 0.2622, 0.4079, 0.6158], ["O", "4a", 0.2813, 0.4763, 0.021], ["O", "4a", 0.3329, 0.0625, 0.709], ["O", "4a", 0.3348, 0.2712, 0.2159], ["O", "4a", 0.3383, 0.3672, 0.3875], ["O", "4a", 0.3399, 0.3254, 0.8723], ["O", "4a", 0.3546, 0.1903, 0.7773], ["O", "4a", 0.3654, 0.0225, 0.4297], ["O", "4a", 0.3743, 0.1428, 0.2775], ["O", "4a", 0.3958, 0.5013, 0.3451], ["O", "4a", 0.4514, 0.21, 0.1268], ["O", "4a", 0.4544, 0.1377, 0.6417], ["O", "4a", 0.4718, 0.4462, 0.6792]], "relaxed_in": "r²SCAN+U (U = 2.5 eV on Fe)", "starting_structure": "a measured one from the Crystallography Open Database"}, "values": {"largest_longitudinal_e_C_per_m2": 0.05, "largest_longitudinal_d_pC_per_N": 0.5, "largest_shear_d_pC_per_N": 0.7, "size_of_hydrostatic_d_pC_per_N": 0.4, "largest_longitudinal_g_mV_m_per_N": 8.0, "largest_thickness_coupling_k2_percent": 0.0, "largest_shear_thickness_coupling_k2_percent": 0.0, "largest_clamped_film_e31f_C_per_m2": 0.04, "largest_harvesting_figure_GPa": 0.03, "e_C_per_m2": {"e11": -0.03, "e12": -0.04, "e13": -0.01, "e15": -0.01, "e24": 0.02, "e26": 0.0, "e31": -0.01, "e32": 0.03, "e33": -0.02, "e35": -0.02}, "d_pC_per_N": {"d11": -0.2, "d12": -0.3, "d13": 0.0, "d15": -0.3, "d24": 0.4, "d26": 0.0, "d31": -0.2, "d32": 0.4, "d33": -0.3, "d35": -0.4}, "elastic_constants_GPa": {"C11": 136, "C12": 35.3, "C13": 18.3, "C22": 118, "C23": 31.0, "C33": 98.3, "C44": 46.6, "C55": 51.7, "C66": 63.0, "C15": -16.8, "C25": -1.6, "C35": 1.1, "C46": 0.8}}, "ground_state": {"method": "r²SCAN+U", "program": "dft", "energy_above_hull_meV_per_atom": 0, "magnetic_order": "antiferromagnetic"}, "notes_on_the_results": {"notes": ["Those differ slightly, which adds to the error of any difference between the runs, and can by itself fail a check.", "The longitudinal e is largest in size along (x, y, z) = (0.72, 0.00, 0.70), at −0.05 C/m². Of that, +0.04 comes from the electrons with the atoms held, and −0.09 from the atoms' shifts, to which the vibration at 1087 cm⁻¹ (71% O and 29% P, by kinetic energy) gives −0.06.", "A plate's most nearly longitudinal thickness vibration has a coupling k² of under 0.1%, however the plate is cut. A shear thickness vibration's k² is under 0.1% in any cut.", "In a film that its substrate holds in the plane, the transverse coefficient e₃₁,f, which is the charge on its faces for a stretch in the plane, is up to 0.04 C/m² in size, with the film's normal along (x, y, z) = (−0.67, 0.00, 0.74). The harvesting figure e₃₁,f²/ε is under 0.1 GPa.", "In size, the largest longitudinal d is 0.5 pC/N, along (x, y, z) = (0.63, 0.00, 0.77). The largest voltage coefficient g of a plate with electrodes on its faces, which is d over the free crystal's permittivity, both along its normal, is 8.0 mV m/N, along (x, y, z) = (0.62, 0.00, 0.79). The largest shear coefficient of any cut is 0.7 pC/N in size, with the field along (x, y, z) = (0.14, 0.49, 0.86), and the shear in a plane that contains the field. The hydrostatic coefficient, which is the polarisation that an equal pressure on all sides gives, is 0.4 pC/N in size.", "No total e here reaches 0.1 C/m², and two programs' values can differ by 0.02 C/m², so e and the figures that follow from it are rough.", "For comparison, the crystal was relaxed again and calculated wholly in PBEsol, with a U of 3.5 eV on Fe. Its volume there is 0.9% larger. Its gap on the k-mesh is then 2.45 eV. That gives a largest longitudinal e of 0.05 C/m² and d of 0.5 pC/N. That relaxation, and any run in PBEsol with phonons or Berry phases, count in this record's times, but not in its values."]}, "run_times": {"this_property": ["r²SCAN+U finite-difference Γ-point phonons with their ground state (78 atoms, 12 k-points, spin-polarised): 46 min on one H100 GPU.", "r²SCAN+U single point with Berry-phase polarisation, 172 runs (78 atoms, 3×3×3 k-mesh, spin-polarised): 8.5 to 30 min each on 16 vCPUs, summing to 42 h.", "r²SCAN+U single point with Berry-phase polarisation, 63 runs (78 atoms, 3×3×3 k-mesh, spin-polarised): 69 to 85 s each on one H100 GPU, summing to 74 min.", "HSE06 single point (78 atoms, 4 k-points, spin-polarised): 1.9 min on 16 vCPUs (AMD EPYC).", "HSE06 DFPT permittivity and Born charges with their ground state (78 atoms, 4 k-points, spin-polarised): 59 min on 32 vCPUs (AMD EPYC).", "r²SCAN+U single point with Berry-phase polarisation, 9 runs (78 atoms, 3×3×3 k-mesh, spin-polarised): 57 s to 3.1 min each on 16 vCPUs, summing to 17 min.", "PBEsol+U single point (78 atoms, 12 k-points, spin-polarised): 89 s on 4 vCPUs (Intel Xeon 6975P-C).", "PBEsol+U single point (78 atoms, 40 k-points, spin-polarised): 6 s on one H100 GPU.", "PBEsol+U relaxation (78 atoms, 12 k-points, spin-polarised, 6 steps): 6 s on one H100 GPU.", "PBEsol+U single point with band energies (78 atoms, 40 k-points, bands at 76 k-points, spin-polarised): 11 s on one H100 GPU.", "PBEsol+U single point with band energies (78 atoms, 40 k-points, bands at 16 k-points, spin-polarised): 3.0 min on 16 vCPUs (AMD EPYC).", "PBEsol+U DFPT Γ-point phonons, permittivity and Born charges with their ground state (78 atoms, 16 k-points, further k-points of its own for the field's response, spin-polarised): 6.4 h on 16 vCPUs (Intel Xeon Platinum 8259CL).", "PBEsol+U single point with Berry-phase polarisation, 9 runs (78 atoms, 3×3×3 k-mesh, spin-polarised): 52 to 95 s each on 16 vCPUs, summing to 10 min.", "Together these used 819 vCPU-hours and 2.0 h of an H100."]}}